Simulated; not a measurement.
{"formula": "CeSc2Br6", "space_group": "C2/m", "property": "effective masses", "method": {"name": "r²SCAN+rVV10 without spin–orbit coupling or phonons, as the bare bands' conductivity masses, averaged over each edge's carriers at 300 K", "program": "The DFT code and BoltzTraP2 26.3.1", "known_error": "We have no test on magnets or on bands as narrow as its holes', whose masses depend strongly on the functional, and whose real carriers often hop as small polarons."}, "notes": ["A carrier's mass is the harmonic mean over directions.", "The distance to the next band is the least at one k-point, among the states within 0.1 eV of the edge.", "The moments are held in their order, which a real crystal may have lost at 300 K. Another order, even of nearly the same energy, can halve or double a heavy mass.", "Values are capped at 50 mₑ. A heavier mass is only rough, and the interpolation's noise can make it far too light.", "The remaining notes are on the crystal's structure and ground state.", "r²SCAN leaves the 4f electron of trivalent Ce at the Fermi level, which can make an insulator a metal. A partly filled 4f shell has several states in r²SCAN, and a calculation can end in one that is up to 0.1 eV per atom above the lowest.", "Beside the open 4f shell of trivalent Ce, Eu or Yb, the gap in r²SCAN+rVV10 usually opens at the 4f levels, and was 4 to 8 times too narrow in our tests on five oxides.", "r²SCAN+rVV10 can choose the wrong magnetic order, or give one to a crystal that really has none."], "caution": "Some of these results are doubtful; see the notes after them.", "values": {"electron_mass_mₑ": 1.8, "electron_masses_by_direction_mₑ": {"along b": 0.75, "at 12° from [101]": 5.1, "at 2° from [10−1]": 10}, "electron_mass_within_layers_mₑ": 1.3, "electron_density_of_states_mass_mₑ": 2.5, "effective_density_of_conduction_states_at_300_K_per_cm3": 9.6e+19, "distance_to_the_next_conduction_band_of_its_spin_eV": 0.06, "hole_mass_mₑ": 10, "hole_masses_by_direction_mₑ": {"along b": 4.7, "at 2° from c": 15, "at 2° from the normal to the bc plane": "over 50"}, "hole_mass_within_layers_mₑ": 7.6, "hole_density_of_states_mass_mₑ": 9.1, "effective_density_of_valence_states_at_300_K_per_cm3": 6.8e+20, "distance_to_the_next_valence_band_of_its_spin_eV": 0.0}, "structure": {"cell": {"a": 13.868, "b": 3.809, "c": 11.053, "beta": 118.25}, "sites": [["Ce", "2a", 0, 0, 0], ["Sc", "4i", 0.3463, 0, 0.6893], ["Br", "4i", 0.0006, 0, 0.2741], ["Br", "4i", 0.3162, 0, 0.4171], ["Br", "4i", 0.3105, 0, 0.9083]], "relaxed_in": "r²SCAN+rVV10", "starting_structure": "a calculated one from the Alexandria database"}, "ground_state": {"method": "r²SCAN+rVV10", "program": "dft", "energy_above_hull_meV_per_atom": 68, "magnetic_order": "antiferromagnetic"}, "notes_on_the_results": {"notes": ["Holes: 4.72 mₑ along b, 14.9 at 2° from c and 58 at 2° from the normal to the bc plane, with a harmonic mean of 10.1. Within the layers the mass runs from 4.72 mₑ along b to 20.1 at 10° from the normal to the ab plane, with a harmonic mean of 7.64. Their density-of-states mass, with all bands and valleys, is 9.06 mₑ. At the edge's own wavevector, the next band of its spin lies 0.07 eV lower. Among the states within 0.1 eV of the edge, that vertical distance falls to zero.", "HSE06 puts a band edge in another valley, so the masses may differ from these.", "The gap of these bands, 0.25 eV, is well under HSE06's, 0.55, so their edges may be other states than the real ones, or have other shapes.", "The conduction band may be cerium's 4f, which r²SCAN misplaces.", "The magnetic cell is twice as large as the crystal's primitive cell. That folds the bands, so the next band can be the same one, brought from another wavevector."]}, "run_times": {"this_property": ["r²SCAN+rVV10 single point with band energies, 6 runs (18 atoms, 200 k-points, spin-polarised): from 38 s (bands at 1 k-point) to 3.8 min (bands at 320 k-points) on 16 vCPUs, summing to 12 min.", "BoltzTraP2, band interpolation and Boltzmann transport (18 atoms, 18 bands, 502 irreducible k-points): 8 s on 4 vCPUs (AMD EPYC).", "Together these used 3.2 vCPU-hours."]}}